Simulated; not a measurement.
{"formula": "Ca3Ta2O8", "space_group": "C2/c", "property": "electronic permittivity and Born charges", "method": {"name": "HSE06 perturbation theory, with the ions held, on the structure from r²SCAN", "program": "dft", "known_error": "In our tests of HSE06 on 19 crystals without moments, the electronic permittivity was typically 2% from the measured one, and at worst 35% too low."}, "notes": ["The indices and the reflectance, at normal incidence, hold well below the gap and above the vibrations, and the polarisability is by Clausius and Mossotti's relation. A single permittivity is a mean over directions, and the single index and the reflectance follow from the mean electronic permittivity. The principal indices are listed lowest first, and the birefringence is their spread.", "Tensors have x along a and y in the plane of a and b, and a Born tensor is that of the atom at its site's listed position, with a row for each direction of the field. An element's sites are numbered in the structure's order.", "The structure's stability wasn't tested in HSE06.", "The values leave out spin–orbit coupling.", "The remaining notes are on the crystal's structure and ground state.", "In a wide-gap oxide of Ti, V, Nb, Ta, Mo or W, the gap in r²SCAN is typically 0 to 15% below the measured edge of absorption, by our tests."], "caution": "The crystal's structure or ground state is in some doubt; see the notes after the results.", "values": {"electronic_permittivity": 3.38, "refractive_index": 1.84, "principal_refractive_indices": [1.836, 1.837, 1.846], "birefringence": 0.009, "reflectance_below_the_gap": 0.087, "electronic_polarisability_Å3_per_formula_unit": 19.3, "electronic_permittivity_tensor": [[3.37, 0, 0], [0, 3.41, 0], [0, 0, 3.37]], "born_charges_e": [{"site": "Ca1", "mean": 2.52, "tensor": [[2.58, 0, -0.2], [0, 2.26, 0], [-0.15, 0, 2.72]]}, {"site": "Ca2", "mean": 2.51, "tensor": [[2.56, -0.01, 0.13], [-0.08, 2.73, 0.01], [0.19, -0.12, 2.23]]}, {"site": "Ta", "mean": 5.2, "tensor": [[5.04, 0.2, -0.08], [-0.14, 5.32, -0.34], [-0.22, -0.54, 5.25]]}, {"site": "O1", "mean": -2.22, "tensor": [[-1.14, -0.44, 0.13], [-0.53, -2.91, -0.57], [0.04, -0.5, -2.62]]}, {"site": "O2", "mean": -2.29, "tensor": [[-1.68, 0.33, 0.19], [0.12, -3.45, -0.8], [0.09, -0.65, -1.72]]}, {"site": "O3", "mean": -2.3, "tensor": [[-2.61, 0.07, 0.28], [0.07, -1.42, 0.31], [0.44, 0.31, -2.87]]}, {"site": "O4", "mean": -2.16, "tensor": [[-3.46, -0.39, -0.55], [0.01, -1.39, 0.12], [-0.47, 0.12, -1.64]]}]}, "structure": {"cell": {"a": 9.974, "b": 8.774, "c": 9.088, "beta": 113.41}, "sites": [["Ca", "4e", 0, 0.2223, 0.25], ["Ca", "8f", 0.1695, 0.0663, 0.0018], ["Ta", "8f", 0.0764, 0.3576, 0.6214], ["O", "8f", 0.023, 0.4199, 0.1122], ["O", "8f", 0.0602, 0.1583, 0.5293], ["O", "8f", 0.1228, 0.3117, 0.8566], ["O", "8f", 0.2227, 0.0955, 0.3169]], "relaxed_in": "r²SCAN", "starting_structure": "a calculated one from the Alexandria database"}, "ground_state": {"method": "r²SCAN", "program": "dft", "energy_above_hull_meV_per_atom": 58, "magnetic_order": "none"}, "notes_on_the_results": {"notes": ["The remaining notes are on the crystal's structure and ground state.", "Another structure of this formula, one from the Materials Project in space group I4_1/a, lies 33 meV per atom below the crystal."]}, "run_times": {"this_property": ["HSE06 single point (26 atoms, 9 k-points): 15 s on 16 vCPUs (AMD EPYC).", "HSE06 DFPT permittivity and Born charges with their ground state (26 atoms, 9 k-points): 6.5 min on 16 vCPUs (AMD EPYC).", "Together these used 1.8 vCPU-hours."]}}